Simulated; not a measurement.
{"formula": "FeI2", "space_group": "C2/m", "property": "relaxed structure and ground state", "method": {"name": "PBE+U (U = 3.5 eV on Fe)", "program": "dft", "in_general": "The crystal is relaxed with density functional theory in a plane-wave PAW code, using PBE+U, with spin. That is PBE, a GGA functional, with Dudarev's U of 2.4 eV on V, 2.8 eV on Cr, 3.9 eV on Mn, 3.5 eV on Fe, 3.32 eV on Co, 6.2 eV on Ni, 4.38 eV on Mo and 6.2 eV on W. DFT starts from a learned potential's guess (PET-MAD or PET-OMat) where that lies near the starting structure, and from the starting structure too where the guess goes far. A few collinear magnetic orders are tried wherever a moment survives, and the relaxation keeps the starting symmetry unless such an order, or an order of the orbitals, lowers it. All this is at 0 K, for perfectly ordered crystals, without zero-point energy, spin–orbit coupling or long-range dispersion forces. Each U acts on the metal's d orbitals, made orthogonal to its neighbours' orbitals. The values are those that Wang et al. use (2021, Sci. Rep. 11, 15496), but we refitted V's, Cr's and Fe's to measured enthalpies, since theirs act on other orbitals and are too strong on these. With a U the d electrons can settle in several states, so the DFT code searches for the lowest within the cell. Where its orbitals have less symmetry than the crystal, the atoms are free to follow.", "caveats": ["Spin–orbit coupling, which is left out, may narrow this gap. In our tests on 207 iodides, pooled over methods from PBE and r²SCAN to hybrids and G₀W₀, it took 0.2 eV off the gap in the median, and up to 0.5.", "The reference energies of O₂, F₂, Cl₂ and each metal with a U, and most values of U, were fitted to measured formation enthalpies, which may have included this crystal's."]}, "values": {"volume_Å3_per_atom": 37.99, "density_g_per_cm3": 4.51, "formation_energy_eV_per_atom": -0.402, "band_gap_eV": 1.9, "least_direct_gap_eV": 1.99, "magnetic_order": "antiferromagnetic", "net_spin_moment_μB_per_formula_unit": 0.0, "largest_atomic_spin_moment_μB": 3.6}, "structure": {"cell": {"a": 7.049, "b": 4.178, "c": 7.742, "beta": 91.44}, "sites": [["Fe", "2a", 0, 0, 0], ["I", "4i", 0.3362, 0, 0.2097]], "relaxed_in": "PBE+U (U = 3.5 eV on Fe)", "starting_structure": "a calculated one from the Materials Project", "before_relaxation": {"space_group": "P-3m1", "cell": {"a": 4.038, "c": 7.041}, "sites": [["Fe", "1a", 0, 0, 0], ["I", "2d", "1/3", "2/3", 0.2272]]}}, "notes_on_the_results": {"notes": ["Relaxed FeI₂: space group C2/m, 3 atoms in the primitive cell, 37.99 Å³ per atom, 4.51 g/cm³", "The crystal began in space group P-3m1 with 3 atoms in the primitive cell, and lost some of that symmetry.", "Neighbours: Fe has 6 I (2 at 2.84 and 4 at 2.90 Å) [FeI₆ octahedron]. I has 3 Fe (1 at 2.84 and 2 at 2.90 Å).", "The strongest bonds, judged by their lengths, form layers, and the shortest contact between those is I–I at 5.00 Å.", "Formation energy: −0.402 eV per atom, from Fe's fitted energy and solid I₂ (space group Cmce).", "Magnetism: antiferromagnetic, with no net moment. Spins are opposed in all of the Fe–Fe pairs at 4.10 Å and in none at 4.18 Å. The spins form alternating (100) layers, 3.5 Å apart. The moments within atomic spheres, whose radii are about 0.4 of each atom's shortest bond and so grow with it, are Fe ±3.60 μB.", "This is the lowest state found from 12 collinear starts. On the structure relaxed from parallel spins, rougher runs with fewer k-points give the states these energies in meV per Fe, by the share of Fe–Fe pairs that are opposed: all at 4.08 Å, half at 4.14 Å, none at 7.20 Å and all at 7.78 Å, −4.8; this order (all at 4.08 Å, half at 4.14 Å, all at 7.20 Å and none at 7.78 Å), −3.0; all at 4.08 Å, half at 4.14 Å, all at 7.20 Å and all at 7.78 Å, −2.6; none at 4.08 Å, all at 4.14 Å, none at 7.20 Å and none at 7.78 Å, −1.6; parallel, 0. With each relaxed and with the full k-points, this state lies 4.9 meV per Fe below parallel spins. The order that is lowest in the list ends 0.4 meV per Fe above this one. The list leaves out further states, from −1.5 up.", "Occupations of the d shells' natural orbitals, out of 1 for each spin, with U = 3.5 eV on Fe: Fe, majority 1.00 × 5 and minority 0.99, 0.21, 0.11, 0.03 × 2.", "These electrons may settle in several states, and this is the lowest that a search found in this cell. Their orbitals have less symmetry than the starting structure, and the atoms were free to follow. A run that starts from free atoms' orbitals, with high parallel spins, ends instead in a metal. Before any relaxation, that lies 206 meV per atom above the lowest state that a search of the orbitals finds.", "Band gap (PBE+U): 1.90 eV, indirect. The least direct gap is 1.99 eV. That is in the zone of the magnetic cell, which is twice as large as the crystal's primitive cell and folds its bands. Spin–orbit coupling, which is left out, may narrow this gap. In our tests on 207 iodides, pooled over methods from PBE and r²SCAN to hybrids and G₀W₀, it took 0.2 eV off the gap in the median, and up to 0.5."]}, "run_times": {"this_calculation": ["PBE+U single point, 31 runs: from 3 s (3 atoms, 64 k-points, light settings) to 27 s (3 atoms, 96 k-points, spin-polarised) on 4 vCPUs, summing to 4.4 min.", "PBE+U search for the lowest filling of the orbitals, 4 runs (spin-polarised, light settings): from 6 s (3 atoms, 24 k-points) to 55 s (6 atoms, 12 k-points) on 4 vCPUs, summing to 2.1 min.", "PBE+U relaxation, 8 runs (spin-polarised): from 28 s (3 atoms, 96 k-points, 8 steps) to 3.5 min (3 atoms, 144 k-points, 23 steps) on 4 vCPUs, summing to 12 min.", "PBE+U relaxation, 2 runs (spin-polarised): 1.9 min (12 atoms, 90 k-points, 5 steps) and 6.7 min (6 atoms, 180 k-points, 22 steps) on 16 vCPUs (AMD EPYC).", "PBE+U single point with band energies, 3 runs (6 atoms, 180 k-points, spin-polarised): from 7 s (bands at 15 k-points) to 12 s (bands at 144 k-points) on 16 vCPUs (AMD EPYC), summing to 30 s.", "Together these used 3.7 vCPU-hours."]}}